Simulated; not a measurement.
{"series": "X• + H₂ → X–H + H (X is the site's own atom), at the dangling bond that H113 leaves in a stack of SiO₂ on Si(001) (model 3), and in stacks of the same bonding, by the channel's share of Ge", "what_changes": "the channel's share of Ge", "about": "These values are gathered from the members' own records, and the series may have further members that aren't given here. A pair of members is compared in the methods that have both. The methods disagree on it if two put it in opposite orders, each by more than any stated margin, and it's otherwise too close to tell if one is within that margin. Signs are counted likewise. A percentage is null where the mean size is within the margin. Agreement between methods doesn't show that they're right.", "quantities": [{"quantity": "the barrier from the start, in eV", "methods_and_checks": [{"for": ["0%: a dangling bond on Si, backed by three O, with Si"], "about": "Plane-wave PAW DFT, with waves that fade out about a cutoff of 510 eV and end at 561, the one k-point (¼, ¼, ¼) and 0.01 eV of Gaussian smearing. A learned potential proposed each route, and r²SCAN and HSE06 each relaxed its ends and its elastic band, unless a member's note says otherwise. The other hybrids are single points on HSE06's path, and the other functionals on r²SCAN's. Each member has its own lowest route, so the partner atoms can differ, as well as what the series changes. A route has a start and an end. Each is this route's own local minimum, with the reactants or the products side by side, and their lowest form can lie well under it. A site alone was relaxed once from the clean stack's structure, with no search for lower forms. Against 10 measured activation energies of H₂'s reaction with dangling bonds and of the H's loss, with zero-point terms, HSE06 was 0.35 eV off on average (16% of their size). That missed our marks, but beat predicting no change between like cases. The others' mean misses were: HISS 0.36 eV (17%), r²SCAN 0.39 eV (18%). At the Si and Ge of a channel, its barriers counted from H₂ in the gas were on average 0.33 eV too low (21%), and its energies to free an H atom 0.48 eV too high (18%). Some of the measured barriers count from H₂ dissolved in the oxide, which could move that first error by 0.1 eV (6%) either way. Those are all in Si, SiGe, SiC or SiO₂, and no other material's, passivant's or step's energy was checked. On SiO₂ on Si(001) (model 3): The disorder of so small a cell leaves a built-in field of about 0.5 V/nm in the film, in HSE06, which shifts its levels with depth."}, {"for": ["25%: a dangling bond on Si, backed by three O, with Si₀.₇₅Ge₀.₂₅"], "about": "Plane-wave PAW DFT, with waves that fade out about a cutoff of 510 eV and end at 561, the one k-point (¼, ¼, ¼) and 0.01 eV of Gaussian smearing. A learned potential proposed each route, and r²SCAN and HSE06 each relaxed its ends and its elastic band, unless a member's note says otherwise. The other hybrids are single points on HSE06's path, and the other functionals on r²SCAN's. Each member has its own lowest route, so the partner atoms can differ, as well as what the series changes. A route has a start and an end. Each is this route's own local minimum, with the reactants or the products side by side, and their lowest form can lie well under it. A site alone was relaxed once from the clean stack's structure, with no search for lower forms. Against 10 measured activation energies of H₂'s reaction with dangling bonds and of the H's loss, with zero-point terms, HSE06 was 0.35 eV off on average (16% of their size). That missed our marks, but beat predicting no change between like cases. The others' mean misses were: HISS 0.36 eV (17%), r²SCAN 0.39 eV (18%). At the Si and Ge of a channel, its barriers counted from H₂ in the gas were on average 0.33 eV too low (21%), and its energies to free an H atom 0.48 eV too high (18%). Some of the measured barriers count from H₂ dissolved in the oxide, which could move that first error by 0.1 eV (6%) either way. Those are all in Si, SiGe, SiC or SiO₂, and no other material's, passivant's or step's energy was checked. On SiO₂ on strained Si₀.₇₅Ge₀.₂₅(001): The disorder of so small a cell leaves a built-in field of about 0.5 V/nm in the film, in HSE06, which shifts its levels with depth. The alloy's order has two planes of pure Si and two of half Ge in turn, which a trend with depth will follow. The three planes beside interface 2 have no Ge."}, {"for": ["50%: a dangling bond on Si, backed by three O, with Si₀.₅Ge₀.₅"], "about": "Plane-wave PAW DFT, with waves that fade out about a cutoff of 510 eV and end at 561, the one k-point (¼, ¼, ¼) and 0.01 eV of Gaussian smearing. A learned potential proposed each route, and r²SCAN and HSE06 each relaxed its ends and its elastic band, unless a member's note says otherwise. The other hybrids are single points on HSE06's path, and the other functionals on r²SCAN's. Each member has its own lowest route, so the partner atoms can differ, as well as what the series changes. A route has a start and an end. Each is this route's own local minimum, with the reactants or the products side by side, and their lowest form can lie well under it. A site alone was relaxed once from the clean stack's structure, with no search for lower forms. Against 10 measured activation energies of H₂'s reaction with dangling bonds and of the H's loss, with zero-point terms, HSE06 was 0.35 eV off on average (16% of their size). That missed our marks, but beat predicting no change between like cases. The others' mean misses were: HISS 0.36 eV (17%), r²SCAN 0.39 eV (18%). At the Si and Ge of a channel, its barriers counted from H₂ in the gas were on average 0.33 eV too low (21%), and its energies to free an H atom 0.48 eV too high (18%). Some of the measured barriers count from H₂ dissolved in the oxide, which could move that first error by 0.1 eV (6%) either way. Those are all in Si, SiGe, SiC or SiO₂, and no other material's, passivant's or step's energy was checked. On SiO₂ on strained Si₀.₅Ge₀.₅(001): The disorder of so small a cell leaves a built-in field of about 0.5 V/nm in the film, in HSE06, which shifts its levels with depth."}], "members": [{"member": "0%: a dangling bond on Si, backed by three O, with Si", "HSE06": 0.46, "HISS": 0.47, "LC-ωPBE": 0.52, "r²SCAN": 0.46, "r²SCAN+rVV10": 0.47, "RPBE": 0.55}, {"member": "25%: a dangling bond on Si, backed by three O, with Si₀.₇₅Ge₀.₂₅", "note": "In r²SCAN another route's end, with the products placed otherwise, lies 1.13 eV under this one's, so the barrier from there is that much higher.", "HSE06": 0.47, "HISS": 0.49, "LC-ωPBE": 0.54, "r²SCAN": 0.46, "r²SCAN+rVV10": 0.47, "RPBE": 0.57}, {"member": "50%: a dangling bond on Si, backed by three O, with Si₀.₅Ge₀.₅", "HSE06": 0.46, "HISS": 0.48, "LC-ωPBE": 0.52, "r²SCAN": 0.46, "r²SCAN+rVV10": 0.47, "RPBE": 0.55}], "agreement": {"margin": 0.05, "all methods": {"on_each_member's_sign": {"agree": 3, "disagree": 0}, "on_each_pair's_order": {"agree": 0, "disagree": 0, "too_close_to_tell": 3}}, "HISS against HSE06": {"on_each_member's_sign": {"agree": 3, "disagree": 0}, "on_each_pair's_order": {"agree": 0, "disagree": 0, "too_close_to_tell": 3}, "mean_difference": 0.0167, "mean_absolute_difference_as_percent_of_the_mean_size": 3.6, "mean_absolute_difference_in_changes_between_members_as_percent_of_their_mean_size": null}, "LC-ωPBE against HSE06": {"on_each_member's_sign": {"agree": 3, "disagree": 0}, "on_each_pair's_order": {"agree": 0, "disagree": 0, "too_close_to_tell": 3}, "mean_difference": 0.0633, "mean_absolute_difference_as_percent_of_the_mean_size": 13.7, "mean_absolute_difference_in_changes_between_members_as_percent_of_their_mean_size": null}, "r²SCAN against HSE06": {"on_each_member's_sign": {"agree": 3, "disagree": 0}, "on_each_pair's_order": {"agree": 0, "disagree": 0, "too_close_to_tell": 3}, "mean_difference": -0.00333, "mean_absolute_difference_as_percent_of_the_mean_size": 0.7, "mean_absolute_difference_in_changes_between_members_as_percent_of_their_mean_size": null}, "r²SCAN+rVV10 against HSE06": {"on_each_member's_sign": {"agree": 3, "disagree": 0}, "on_each_pair's_order": {"agree": 0, "disagree": 0, "too_close_to_tell": 3}, "mean_difference": 0.00667, "mean_absolute_difference_as_percent_of_the_mean_size": 1.4, "mean_absolute_difference_in_changes_between_members_as_percent_of_their_mean_size": null}, "RPBE against HSE06": {"on_each_member's_sign": {"agree": 3, "disagree": 0}, "on_each_pair's_order": {"agree": 0, "disagree": 0, "too_close_to_tell": 3}, "mean_difference": 0.0933, "mean_absolute_difference_as_percent_of_the_mean_size": 20.1, "mean_absolute_difference_in_changes_between_members_as_percent_of_their_mean_size": null}}}, {"quantity": "the reverse barrier, in eV", "methods_and_checks": [{"for": ["0%: a dangling bond on Si, backed by three O, with Si"], "about": "Plane-wave PAW DFT, with waves that fade out about a cutoff of 510 eV and end at 561, the one k-point (¼, ¼, ¼) and 0.01 eV of Gaussian smearing. A learned potential proposed each route, and r²SCAN and HSE06 each relaxed its ends and its elastic band, unless a member's note says otherwise. The other hybrids are single points on HSE06's path, and the other functionals on r²SCAN's. Each member has its own lowest route, so the partner atoms can differ, as well as what the series changes. A route has a start and an end. Each is this route's own local minimum, with the reactants or the products side by side, and their lowest form can lie well under it. A site alone was relaxed once from the clean stack's structure, with no search for lower forms. Against 10 measured activation energies of H₂'s reaction with dangling bonds and of the H's loss, with zero-point terms, HSE06 was 0.35 eV off on average (16% of their size). That missed our marks, but beat predicting no change between like cases. The others' mean misses were: HISS 0.36 eV (17%), r²SCAN 0.39 eV (18%). At the Si and Ge of a channel, its barriers counted from H₂ in the gas were on average 0.33 eV too low (21%), and its energies to free an H atom 0.48 eV too high (18%). Some of the measured barriers count from H₂ dissolved in the oxide, which could move that first error by 0.1 eV (6%) either way. Those are all in Si, SiGe, SiC or SiO₂, and no other material's, passivant's or step's energy was checked. On SiO₂ on Si(001) (model 3): The disorder of so small a cell leaves a built-in field of about 0.5 V/nm in the film, in HSE06, which shifts its levels with depth."}, {"for": ["25%: a dangling bond on Si, backed by three O, with Si₀.₇₅Ge₀.₂₅"], "about": "Plane-wave PAW DFT, with waves that fade out about a cutoff of 510 eV and end at 561, the one k-point (¼, ¼, ¼) and 0.01 eV of Gaussian smearing. A learned potential proposed each route, and r²SCAN and HSE06 each relaxed its ends and its elastic band, unless a member's note says otherwise. The other hybrids are single points on HSE06's path, and the other functionals on r²SCAN's. Each member has its own lowest route, so the partner atoms can differ, as well as what the series changes. A route has a start and an end. Each is this route's own local minimum, with the reactants or the products side by side, and their lowest form can lie well under it. A site alone was relaxed once from the clean stack's structure, with no search for lower forms. Against 10 measured activation energies of H₂'s reaction with dangling bonds and of the H's loss, with zero-point terms, HSE06 was 0.35 eV off on average (16% of their size). That missed our marks, but beat predicting no change between like cases. The others' mean misses were: HISS 0.36 eV (17%), r²SCAN 0.39 eV (18%). At the Si and Ge of a channel, its barriers counted from H₂ in the gas were on average 0.33 eV too low (21%), and its energies to free an H atom 0.48 eV too high (18%). Some of the measured barriers count from H₂ dissolved in the oxide, which could move that first error by 0.1 eV (6%) either way. Those are all in Si, SiGe, SiC or SiO₂, and no other material's, passivant's or step's energy was checked. On SiO₂ on strained Si₀.₇₅Ge₀.₂₅(001): The disorder of so small a cell leaves a built-in field of about 0.5 V/nm in the film, in HSE06, which shifts its levels with depth. The alloy's order has two planes of pure Si and two of half Ge in turn, which a trend with depth will follow. The three planes beside interface 2 have no Ge."}, {"for": ["50%: a dangling bond on Si, backed by three O, with Si₀.₅Ge₀.₅"], "about": "Plane-wave PAW DFT, with waves that fade out about a cutoff of 510 eV and end at 561, the one k-point (¼, ¼, ¼) and 0.01 eV of Gaussian smearing. A learned potential proposed each route, and r²SCAN and HSE06 each relaxed its ends and its elastic band, unless a member's note says otherwise. The other hybrids are single points on HSE06's path, and the other functionals on r²SCAN's. Each member has its own lowest route, so the partner atoms can differ, as well as what the series changes. A route has a start and an end. Each is this route's own local minimum, with the reactants or the products side by side, and their lowest form can lie well under it. A site alone was relaxed once from the clean stack's structure, with no search for lower forms. Against 10 measured activation energies of H₂'s reaction with dangling bonds and of the H's loss, with zero-point terms, HSE06 was 0.35 eV off on average (16% of their size). That missed our marks, but beat predicting no change between like cases. The others' mean misses were: HISS 0.36 eV (17%), r²SCAN 0.39 eV (18%). At the Si and Ge of a channel, its barriers counted from H₂ in the gas were on average 0.33 eV too low (21%), and its energies to free an H atom 0.48 eV too high (18%). Some of the measured barriers count from H₂ dissolved in the oxide, which could move that first error by 0.1 eV (6%) either way. Those are all in Si, SiGe, SiC or SiO₂, and no other material's, passivant's or step's energy was checked. On SiO₂ on strained Si₀.₅Ge₀.₅(001): The disorder of so small a cell leaves a built-in field of about 0.5 V/nm in the film, in HSE06, which shifts its levels with depth."}], "members": [{"member": "0%: a dangling bond on Si, backed by three O, with Si", "HSE06": 0.16, "HISS": 0.25, "LC-ωPBE": 0.27, "r²SCAN": 0.07, "r²SCAN+rVV10": 0.08, "RPBE": 0.0}, {"member": "25%: a dangling bond on Si, backed by three O, with Si₀.₇₅Ge₀.₂₅", "note": "In r²SCAN another route's end, with the products placed otherwise, lies 1.13 eV under this one's, so the barrier from there is that much higher.", "HSE06": 0.16, "HISS": 0.25, "LC-ωPBE": 0.27, "r²SCAN": 0.07, "r²SCAN+rVV10": 0.08, "RPBE": 0.0}, {"member": "50%: a dangling bond on Si, backed by three O, with Si₀.₅Ge₀.₅", "HSE06": 0.16, "HISS": 0.25, "LC-ωPBE": 0.27, "r²SCAN": 0.07, "r²SCAN+rVV10": 0.08, "RPBE": 0.0}], "agreement": {"margin": 0.05, "all methods": {"on_each_member's_sign": {"agree": 0, "disagree": 0, "too_close_to_tell": 3}, "on_each_pair's_order": {"agree": 0, "disagree": 0, "too_close_to_tell": 3}}, "HISS against HSE06": {"on_each_member's_sign": {"agree": 3, "disagree": 0}, "on_each_pair's_order": {"agree": 0, "disagree": 0, "too_close_to_tell": 3}, "mean_difference": 0.09, "mean_absolute_difference_as_percent_of_the_mean_size": 56.3, "mean_absolute_difference_in_changes_between_members_as_percent_of_their_mean_size": null}, "LC-ωPBE against HSE06": {"on_each_member's_sign": {"agree": 3, "disagree": 0}, "on_each_pair's_order": {"agree": 0, "disagree": 0, "too_close_to_tell": 3}, "mean_difference": 0.11, "mean_absolute_difference_as_percent_of_the_mean_size": 68.8, "mean_absolute_difference_in_changes_between_members_as_percent_of_their_mean_size": null}, "r²SCAN against HSE06": {"on_each_member's_sign": {"agree": 3, "disagree": 0}, "on_each_pair's_order": {"agree": 0, "disagree": 0, "too_close_to_tell": 3}, "mean_difference": -0.09, "mean_absolute_difference_as_percent_of_the_mean_size": 56.3, "mean_absolute_difference_in_changes_between_members_as_percent_of_their_mean_size": null}, "r²SCAN+rVV10 against HSE06": {"on_each_member's_sign": {"agree": 3, "disagree": 0}, "on_each_pair's_order": {"agree": 0, "disagree": 0, "too_close_to_tell": 3}, "mean_difference": -0.08, "mean_absolute_difference_as_percent_of_the_mean_size": 50.0, "mean_absolute_difference_in_changes_between_members_as_percent_of_their_mean_size": null}, "RPBE against HSE06": {"on_each_member's_sign": {"agree": 0, "disagree": 0, "too_close_to_tell": 3}, "on_each_pair's_order": {"agree": 0, "disagree": 0, "too_close_to_tell": 3}, "mean_difference": -0.16, "mean_absolute_difference_as_percent_of_the_mean_size": 100.0, "mean_absolute_difference_in_changes_between_members_as_percent_of_their_mean_size": null}}}, {"quantity": "the reaction energy, in eV", "methods_and_checks": [{"for": ["0%: a dangling bond on Si, backed by three O, with Si"], "about": "Plane-wave PAW DFT, with waves that fade out about a cutoff of 510 eV and end at 561, the one k-point (¼, ¼, ¼) and 0.01 eV of Gaussian smearing. A learned potential proposed each route, and r²SCAN and HSE06 each relaxed its ends and its elastic band, unless a member's note says otherwise. The other hybrids are single points on HSE06's path, and the other functionals on r²SCAN's. Each member has its own lowest route, so the partner atoms can differ, as well as what the series changes. A route has a start and an end. Each is this route's own local minimum, with the reactants or the products side by side, and their lowest form can lie well under it. A site alone was relaxed once from the clean stack's structure, with no search for lower forms. Against 10 measured activation energies of H₂'s reaction with dangling bonds and of the H's loss, with zero-point terms, HSE06 was 0.35 eV off on average (16% of their size). That missed our marks, but beat predicting no change between like cases. The others' mean misses were: HISS 0.36 eV (17%), r²SCAN 0.39 eV (18%). At the Si and Ge of a channel, its barriers counted from H₂ in the gas were on average 0.33 eV too low (21%), and its energies to free an H atom 0.48 eV too high (18%). Some of the measured barriers count from H₂ dissolved in the oxide, which could move that first error by 0.1 eV (6%) either way. Those are all in Si, SiGe, SiC or SiO₂, and no other material's, passivant's or step's energy was checked. On SiO₂ on Si(001) (model 3): The disorder of so small a cell leaves a built-in field of about 0.5 V/nm in the film, in HSE06, which shifts its levels with depth."}, {"for": ["25%: a dangling bond on Si, backed by three O, with Si₀.₇₅Ge₀.₂₅"], "about": "Plane-wave PAW DFT, with waves that fade out about a cutoff of 510 eV and end at 561, the one k-point (¼, ¼, ¼) and 0.01 eV of Gaussian smearing. A learned potential proposed each route, and r²SCAN and HSE06 each relaxed its ends and its elastic band, unless a member's note says otherwise. The other hybrids are single points on HSE06's path, and the other functionals on r²SCAN's. Each member has its own lowest route, so the partner atoms can differ, as well as what the series changes. A route has a start and an end. Each is this route's own local minimum, with the reactants or the products side by side, and their lowest form can lie well under it. A site alone was relaxed once from the clean stack's structure, with no search for lower forms. Against 10 measured activation energies of H₂'s reaction with dangling bonds and of the H's loss, with zero-point terms, HSE06 was 0.35 eV off on average (16% of their size). That missed our marks, but beat predicting no change between like cases. The others' mean misses were: HISS 0.36 eV (17%), r²SCAN 0.39 eV (18%). At the Si and Ge of a channel, its barriers counted from H₂ in the gas were on average 0.33 eV too low (21%), and its energies to free an H atom 0.48 eV too high (18%). Some of the measured barriers count from H₂ dissolved in the oxide, which could move that first error by 0.1 eV (6%) either way. Those are all in Si, SiGe, SiC or SiO₂, and no other material's, passivant's or step's energy was checked. On SiO₂ on strained Si₀.₇₅Ge₀.₂₅(001): The disorder of so small a cell leaves a built-in field of about 0.5 V/nm in the film, in HSE06, which shifts its levels with depth. The alloy's order has two planes of pure Si and two of half Ge in turn, which a trend with depth will follow. The three planes beside interface 2 have no Ge."}, {"for": ["50%: a dangling bond on Si, backed by three O, with Si₀.₅Ge₀.₅"], "about": "Plane-wave PAW DFT, with waves that fade out about a cutoff of 510 eV and end at 561, the one k-point (¼, ¼, ¼) and 0.01 eV of Gaussian smearing. A learned potential proposed each route, and r²SCAN and HSE06 each relaxed its ends and its elastic band, unless a member's note says otherwise. The other hybrids are single points on HSE06's path, and the other functionals on r²SCAN's. Each member has its own lowest route, so the partner atoms can differ, as well as what the series changes. A route has a start and an end. Each is this route's own local minimum, with the reactants or the products side by side, and their lowest form can lie well under it. A site alone was relaxed once from the clean stack's structure, with no search for lower forms. Against 10 measured activation energies of H₂'s reaction with dangling bonds and of the H's loss, with zero-point terms, HSE06 was 0.35 eV off on average (16% of their size). That missed our marks, but beat predicting no change between like cases. The others' mean misses were: HISS 0.36 eV (17%), r²SCAN 0.39 eV (18%). At the Si and Ge of a channel, its barriers counted from H₂ in the gas were on average 0.33 eV too low (21%), and its energies to free an H atom 0.48 eV too high (18%). Some of the measured barriers count from H₂ dissolved in the oxide, which could move that first error by 0.1 eV (6%) either way. Those are all in Si, SiGe, SiC or SiO₂, and no other material's, passivant's or step's energy was checked. On SiO₂ on strained Si₀.₅Ge₀.₅(001): The disorder of so small a cell leaves a built-in field of about 0.5 V/nm in the film, in HSE06, which shifts its levels with depth."}], "members": [{"member": "0%: a dangling bond on Si, backed by three O, with Si", "HSE06": 0.3, "HISS": 0.23, "LC-ωPBE": 0.25, "r²SCAN": 0.39, "r²SCAN+rVV10": 0.39, "RPBE": 0.55}, {"member": "25%: a dangling bond on Si, backed by three O, with Si₀.₇₅Ge₀.₂₅", "note": "In r²SCAN another route's end, with the products placed otherwise, lies 1.13 eV under this one's, so the barrier from there is that much higher.", "HSE06": 0.31, "HISS": 0.24, "LC-ωPBE": 0.27, "r²SCAN": 0.39, "r²SCAN+rVV10": 0.39, "RPBE": 0.57}, {"member": "50%: a dangling bond on Si, backed by three O, with Si₀.₅Ge₀.₅", "HSE06": 0.31, "HISS": 0.23, "LC-ωPBE": 0.25, "r²SCAN": 0.39, "r²SCAN+rVV10": 0.39, "RPBE": 0.55}], "agreement": {"margin": 0.05, "all methods": {"on_each_member's_sign": {"agree": 3, "disagree": 0}, "on_each_pair's_order": {"agree": 0, "disagree": 0, "too_close_to_tell": 3}}, "HISS against HSE06": {"on_each_member's_sign": {"agree": 3, "disagree": 0}, "on_each_pair's_order": {"agree": 0, "disagree": 0, "too_close_to_tell": 3}, "mean_difference": -0.0733, "mean_absolute_difference_as_percent_of_the_mean_size": 23.9, "mean_absolute_difference_in_changes_between_members_as_percent_of_their_mean_size": null}, "LC-ωPBE against HSE06": {"on_each_member's_sign": {"agree": 3, "disagree": 0}, "on_each_pair's_order": {"agree": 0, "disagree": 0, "too_close_to_tell": 3}, "mean_difference": -0.05, "mean_absolute_difference_as_percent_of_the_mean_size": 16.3, "mean_absolute_difference_in_changes_between_members_as_percent_of_their_mean_size": null}, "r²SCAN against HSE06": {"on_each_member's_sign": {"agree": 3, "disagree": 0}, "on_each_pair's_order": {"agree": 0, "disagree": 0, "too_close_to_tell": 3}, "mean_difference": 0.0833, "mean_absolute_difference_as_percent_of_the_mean_size": 27.2, "mean_absolute_difference_in_changes_between_members_as_percent_of_their_mean_size": null}, "r²SCAN+rVV10 against HSE06": {"on_each_member's_sign": {"agree": 3, "disagree": 0}, "on_each_pair's_order": {"agree": 0, "disagree": 0, "too_close_to_tell": 3}, "mean_difference": 0.0833, "mean_absolute_difference_as_percent_of_the_mean_size": 27.2, "mean_absolute_difference_in_changes_between_members_as_percent_of_their_mean_size": null}, "RPBE against HSE06": {"on_each_member's_sign": {"agree": 3, "disagree": 0}, "on_each_pair's_order": {"agree": 0, "disagree": 0, "too_close_to_tell": 3}, "mean_difference": 0.25, "mean_absolute_difference_as_percent_of_the_mean_size": 81.5, "mean_absolute_difference_in_changes_between_members_as_percent_of_their_mean_size": null}}}, {"quantity": "the top's height over the separated reactants, with the site neutral, any molecule in the gas and any carrier at the band edge of the material that each member names, in eV", "methods_and_checks": [{"for": ["0%: a dangling bond on Si, backed by three O, with Si"], "about": "Plane-wave PAW DFT, with waves that fade out about a cutoff of 510 eV and end at 561, the one k-point (¼, ¼, ¼) and 0.01 eV of Gaussian smearing. A learned potential proposed each route, and r²SCAN and HSE06 each relaxed its ends and its elastic band, unless a member's note says otherwise. The other hybrids are single points on HSE06's path, and the other functionals on r²SCAN's. Each member has its own lowest route, so the partner atoms can differ, as well as what the series changes. A route has a start and an end. Each is this route's own local minimum, with the reactants or the products side by side, and their lowest form can lie well under it. A site alone was relaxed once from the clean stack's structure, with no search for lower forms. Against 10 measured activation energies of H₂'s reaction with dangling bonds and of the H's loss, with zero-point terms, HSE06 was 0.35 eV off on average (16% of their size). That missed our marks, but beat predicting no change between like cases. The others' mean misses were: HISS 0.36 eV (17%), r²SCAN 0.39 eV (18%). At the Si and Ge of a channel, its barriers counted from H₂ in the gas were on average 0.33 eV too low (21%), and its energies to free an H atom 0.48 eV too high (18%). Some of the measured barriers count from H₂ dissolved in the oxide, which could move that first error by 0.1 eV (6%) either way. Those are all in Si, SiGe, SiC or SiO₂, and no other material's, passivant's or step's energy was checked. On SiO₂ on Si(001) (model 3): The disorder of so small a cell leaves a built-in field of about 0.5 V/nm in the film, in HSE06, which shifts its levels with depth."}, {"for": ["25%: a dangling bond on Si, backed by three O, with Si₀.₇₅Ge₀.₂₅"], "about": "Plane-wave PAW DFT, with waves that fade out about a cutoff of 510 eV and end at 561, the one k-point (¼, ¼, ¼) and 0.01 eV of Gaussian smearing. A learned potential proposed each route, and r²SCAN and HSE06 each relaxed its ends and its elastic band, unless a member's note says otherwise. The other hybrids are single points on HSE06's path, and the other functionals on r²SCAN's. Each member has its own lowest route, so the partner atoms can differ, as well as what the series changes. A route has a start and an end. Each is this route's own local minimum, with the reactants or the products side by side, and their lowest form can lie well under it. A site alone was relaxed once from the clean stack's structure, with no search for lower forms. Against 10 measured activation energies of H₂'s reaction with dangling bonds and of the H's loss, with zero-point terms, HSE06 was 0.35 eV off on average (16% of their size). That missed our marks, but beat predicting no change between like cases. The others' mean misses were: HISS 0.36 eV (17%), r²SCAN 0.39 eV (18%). At the Si and Ge of a channel, its barriers counted from H₂ in the gas were on average 0.33 eV too low (21%), and its energies to free an H atom 0.48 eV too high (18%). Some of the measured barriers count from H₂ dissolved in the oxide, which could move that first error by 0.1 eV (6%) either way. Those are all in Si, SiGe, SiC or SiO₂, and no other material's, passivant's or step's energy was checked. On SiO₂ on strained Si₀.₇₅Ge₀.₂₅(001): The disorder of so small a cell leaves a built-in field of about 0.5 V/nm in the film, in HSE06, which shifts its levels with depth. The alloy's order has two planes of pure Si and two of half Ge in turn, which a trend with depth will follow. The three planes beside interface 2 have no Ge."}, {"for": ["50%: a dangling bond on Si, backed by three O, with Si₀.₅Ge₀.₅"], "about": "Plane-wave PAW DFT, with waves that fade out about a cutoff of 510 eV and end at 561, the one k-point (¼, ¼, ¼) and 0.01 eV of Gaussian smearing. A learned potential proposed each route, and r²SCAN and HSE06 each relaxed its ends and its elastic band, unless a member's note says otherwise. The other hybrids are single points on HSE06's path, and the other functionals on r²SCAN's. Each member has its own lowest route, so the partner atoms can differ, as well as what the series changes. A route has a start and an end. Each is this route's own local minimum, with the reactants or the products side by side, and their lowest form can lie well under it. A site alone was relaxed once from the clean stack's structure, with no search for lower forms. Against 10 measured activation energies of H₂'s reaction with dangling bonds and of the H's loss, with zero-point terms, HSE06 was 0.35 eV off on average (16% of their size). That missed our marks, but beat predicting no change between like cases. The others' mean misses were: HISS 0.36 eV (17%), r²SCAN 0.39 eV (18%). At the Si and Ge of a channel, its barriers counted from H₂ in the gas were on average 0.33 eV too low (21%), and its energies to free an H atom 0.48 eV too high (18%). Some of the measured barriers count from H₂ dissolved in the oxide, which could move that first error by 0.1 eV (6%) either way. Those are all in Si, SiGe, SiC or SiO₂, and no other material's, passivant's or step's energy was checked. On SiO₂ on strained Si₀.₅Ge₀.₅(001): The disorder of so small a cell leaves a built-in field of about 0.5 V/nm in the film, in HSE06, which shifts its levels with depth."}], "members": [{"member": "0%: a dangling bond on Si, backed by three O, with Si", "HSE06": 0.48, "HISS": 0.48, "LC-ωPBE": 0.56, "r²SCAN": 0.44, "r²SCAN+rVV10": 0.37, "RPBE": 0.65}, {"member": "25%: a dangling bond on Si, backed by three O, with Si₀.₇₅Ge₀.₂₅", "note": "In r²SCAN another route's end, with the products placed otherwise, lies 1.13 eV under this one's, so the barrier from there is that much higher.", "HSE06": 0.48, "HISS": 0.48, "LC-ωPBE": 0.56, "r²SCAN": 0.44, "r²SCAN+rVV10": 0.37, "RPBE": 0.65}, {"member": "50%: a dangling bond on Si, backed by three O, with Si₀.₅Ge₀.₅", "HSE06": 0.48, "HISS": 0.48, "LC-ωPBE": 0.56, "r²SCAN": 0.44, "r²SCAN+rVV10": 0.37, "RPBE": 0.65}], "agreement": {"margin": 0.05, "all methods": {"on_each_member's_sign": {"agree": 3, "disagree": 0}, "on_each_pair's_order": {"agree": 0, "disagree": 0, "too_close_to_tell": 3}}, "HISS against HSE06": {"on_each_member's_sign": {"agree": 3, "disagree": 0}, "on_each_pair's_order": {"agree": 0, "disagree": 0, "too_close_to_tell": 3}, "mean_difference": 0.0, "mean_absolute_difference_as_percent_of_the_mean_size": 0.0, "mean_absolute_difference_in_changes_between_members_as_percent_of_their_mean_size": null}, "LC-ωPBE against HSE06": {"on_each_member's_sign": {"agree": 3, "disagree": 0}, "on_each_pair's_order": {"agree": 0, "disagree": 0, "too_close_to_tell": 3}, "mean_difference": 0.08, "mean_absolute_difference_as_percent_of_the_mean_size": 16.7, "mean_absolute_difference_in_changes_between_members_as_percent_of_their_mean_size": null}, "r²SCAN against HSE06": {"on_each_member's_sign": {"agree": 3, "disagree": 0}, "on_each_pair's_order": {"agree": 0, "disagree": 0, "too_close_to_tell": 3}, "mean_difference": -0.04, "mean_absolute_difference_as_percent_of_the_mean_size": 8.3, "mean_absolute_difference_in_changes_between_members_as_percent_of_their_mean_size": null}, "r²SCAN+rVV10 against HSE06": {"on_each_member's_sign": {"agree": 3, "disagree": 0}, "on_each_pair's_order": {"agree": 0, "disagree": 0, "too_close_to_tell": 3}, "mean_difference": -0.11, "mean_absolute_difference_as_percent_of_the_mean_size": 22.9, "mean_absolute_difference_in_changes_between_members_as_percent_of_their_mean_size": null}, "RPBE against HSE06": {"on_each_member's_sign": {"agree": 3, "disagree": 0}, "on_each_pair's_order": {"agree": 0, "disagree": 0, "too_close_to_tell": 3}, "mean_difference": 0.17, "mean_absolute_difference_as_percent_of_the_mean_size": 35.4, "mean_absolute_difference_in_changes_between_members_as_percent_of_their_mean_size": null}}}, {"quantity": "the reaction energy between the separated reactants and products, in eV", "methods_and_checks": [{"for": ["0%: a dangling bond on Si, backed by three O, with Si"], "about": "Plane-wave PAW DFT, with waves that fade out about a cutoff of 510 eV and end at 561, the one k-point (¼, ¼, ¼) and 0.01 eV of Gaussian smearing. A learned potential proposed each route, and r²SCAN and HSE06 each relaxed its ends and its elastic band, unless a member's note says otherwise. The other hybrids are single points on HSE06's path, and the other functionals on r²SCAN's. Each member has its own lowest route, so the partner atoms can differ, as well as what the series changes. A route has a start and an end. Each is this route's own local minimum, with the reactants or the products side by side, and their lowest form can lie well under it. A site alone was relaxed once from the clean stack's structure, with no search for lower forms. Against 10 measured activation energies of H₂'s reaction with dangling bonds and of the H's loss, with zero-point terms, HSE06 was 0.35 eV off on average (16% of their size). That missed our marks, but beat predicting no change between like cases. The others' mean misses were: HISS 0.36 eV (17%), r²SCAN 0.39 eV (18%). At the Si and Ge of a channel, its barriers counted from H₂ in the gas were on average 0.33 eV too low (21%), and its energies to free an H atom 0.48 eV too high (18%). Some of the measured barriers count from H₂ dissolved in the oxide, which could move that first error by 0.1 eV (6%) either way. Those are all in Si, SiGe, SiC or SiO₂, and no other material's, passivant's or step's energy was checked. On SiO₂ on Si(001) (model 3): The disorder of so small a cell leaves a built-in field of about 0.5 V/nm in the film, in HSE06, which shifts its levels with depth."}, {"for": ["25%: a dangling bond on Si, backed by three O, with Si₀.₇₅Ge₀.₂₅"], "about": "Plane-wave PAW DFT, with waves that fade out about a cutoff of 510 eV and end at 561, the one k-point (¼, ¼, ¼) and 0.01 eV of Gaussian smearing. A learned potential proposed each route, and r²SCAN and HSE06 each relaxed its ends and its elastic band, unless a member's note says otherwise. The other hybrids are single points on HSE06's path, and the other functionals on r²SCAN's. Each member has its own lowest route, so the partner atoms can differ, as well as what the series changes. A route has a start and an end. Each is this route's own local minimum, with the reactants or the products side by side, and their lowest form can lie well under it. A site alone was relaxed once from the clean stack's structure, with no search for lower forms. Against 10 measured activation energies of H₂'s reaction with dangling bonds and of the H's loss, with zero-point terms, HSE06 was 0.35 eV off on average (16% of their size). That missed our marks, but beat predicting no change between like cases. The others' mean misses were: HISS 0.36 eV (17%), r²SCAN 0.39 eV (18%). At the Si and Ge of a channel, its barriers counted from H₂ in the gas were on average 0.33 eV too low (21%), and its energies to free an H atom 0.48 eV too high (18%). Some of the measured barriers count from H₂ dissolved in the oxide, which could move that first error by 0.1 eV (6%) either way. Those are all in Si, SiGe, SiC or SiO₂, and no other material's, passivant's or step's energy was checked. On SiO₂ on strained Si₀.₇₅Ge₀.₂₅(001): The disorder of so small a cell leaves a built-in field of about 0.5 V/nm in the film, in HSE06, which shifts its levels with depth. The alloy's order has two planes of pure Si and two of half Ge in turn, which a trend with depth will follow. The three planes beside interface 2 have no Ge."}, {"for": ["50%: a dangling bond on Si, backed by three O, with Si₀.₅Ge₀.₅"], "about": "Plane-wave PAW DFT, with waves that fade out about a cutoff of 510 eV and end at 561, the one k-point (¼, ¼, ¼) and 0.01 eV of Gaussian smearing. A learned potential proposed each route, and r²SCAN and HSE06 each relaxed its ends and its elastic band, unless a member's note says otherwise. The other hybrids are single points on HSE06's path, and the other functionals on r²SCAN's. Each member has its own lowest route, so the partner atoms can differ, as well as what the series changes. A route has a start and an end. Each is this route's own local minimum, with the reactants or the products side by side, and their lowest form can lie well under it. A site alone was relaxed once from the clean stack's structure, with no search for lower forms. Against 10 measured activation energies of H₂'s reaction with dangling bonds and of the H's loss, with zero-point terms, HSE06 was 0.35 eV off on average (16% of their size). That missed our marks, but beat predicting no change between like cases. The others' mean misses were: HISS 0.36 eV (17%), r²SCAN 0.39 eV (18%). At the Si and Ge of a channel, its barriers counted from H₂ in the gas were on average 0.33 eV too low (21%), and its energies to free an H atom 0.48 eV too high (18%). Some of the measured barriers count from H₂ dissolved in the oxide, which could move that first error by 0.1 eV (6%) either way. Those are all in Si, SiGe, SiC or SiO₂, and no other material's, passivant's or step's energy was checked. On SiO₂ on strained Si₀.₅Ge₀.₅(001): The disorder of so small a cell leaves a built-in field of about 0.5 V/nm in the film, in HSE06, which shifts its levels with depth."}], "members": [{"member": "0%: a dangling bond on Si, backed by three O, with Si", "HSE06": 0.3, "HISS": 0.22, "LC-ωPBE": 0.26, "r²SCAN": 0.44, "r²SCAN+rVV10": 0.42, "RPBE": 0.52}, {"member": "25%: a dangling bond on Si, backed by three O, with Si₀.₇₅Ge₀.₂₅", "note": "In r²SCAN another route's end, with the products placed otherwise, lies 1.13 eV under this one's, so the barrier from there is that much higher.", "HSE06": 0.3, "HISS": 0.22, "LC-ωPBE": 0.26, "r²SCAN": 0.44, "r²SCAN+rVV10": 0.42, "RPBE": 0.52}, {"member": "50%: a dangling bond on Si, backed by three O, with Si₀.₅Ge₀.₅", "HSE06": 0.3, "HISS": 0.22, "LC-ωPBE": 0.26, "r²SCAN": 0.44, "r²SCAN+rVV10": 0.42, "RPBE": 0.52}], "agreement": {"margin": 0.05, "all methods": {"on_each_member's_sign": {"agree": 3, "disagree": 0}, "on_each_pair's_order": {"agree": 0, "disagree": 0, "too_close_to_tell": 3}}, "HISS against HSE06": {"on_each_member's_sign": {"agree": 3, "disagree": 0}, "on_each_pair's_order": {"agree": 0, "disagree": 0, "too_close_to_tell": 3}, "mean_difference": -0.08, "mean_absolute_difference_as_percent_of_the_mean_size": 26.7, "mean_absolute_difference_in_changes_between_members_as_percent_of_their_mean_size": null}, "LC-ωPBE against HSE06": {"on_each_member's_sign": {"agree": 3, "disagree": 0}, "on_each_pair's_order": {"agree": 0, "disagree": 0, "too_close_to_tell": 3}, "mean_difference": -0.04, "mean_absolute_difference_as_percent_of_the_mean_size": 13.3, "mean_absolute_difference_in_changes_between_members_as_percent_of_their_mean_size": null}, "r²SCAN against HSE06": {"on_each_member's_sign": {"agree": 3, "disagree": 0}, "on_each_pair's_order": {"agree": 0, "disagree": 0, "too_close_to_tell": 3}, "mean_difference": 0.14, "mean_absolute_difference_as_percent_of_the_mean_size": 46.7, "mean_absolute_difference_in_changes_between_members_as_percent_of_their_mean_size": null}, "r²SCAN+rVV10 against HSE06": {"on_each_member's_sign": {"agree": 3, "disagree": 0}, "on_each_pair's_order": {"agree": 0, "disagree": 0, "too_close_to_tell": 3}, "mean_difference": 0.12, "mean_absolute_difference_as_percent_of_the_mean_size": 40.0, "mean_absolute_difference_in_changes_between_members_as_percent_of_their_mean_size": null}, "RPBE against HSE06": {"on_each_member's_sign": {"agree": 3, "disagree": 0}, "on_each_pair's_order": {"agree": 0, "disagree": 0, "too_close_to_tell": 3}, "mean_difference": 0.22, "mean_absolute_difference_as_percent_of_the_mean_size": 73.3, "mean_absolute_difference_in_changes_between_members_as_percent_of_their_mean_size": null}}}]}